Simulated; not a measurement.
{"formula": "Ag2SnTeS2", "space_group": "Cmc2_1", "property": "piezoelectric response", "method": {"name": "r²SCAN+rVV10, from the Berry phases and stresses of strained cells, the Born charges and the vibrations at Γ, at 0 K, with the response to a field in r²SCAN", "program": "dft", "known_error": "In our tests of r²SCAN on three crystals like wurtzite, d₃₃ was 2 to 20% from the measured one, and a soft crystal's coefficients, or those whose electrons' and atoms' parts largely cancel, can be much further off."}, "notes": ["The coefficients are the independent ones of one domain, in Voigt's notation, with x along a and y in the plane of a and b. e is for a held strain, and d for a free crystal. Both change sign in the inverted crystal.", "The values leave out spin–orbit coupling.", "The remaining notes are on the crystal's structure and ground state.", "r²SCAN+rVV10 puts Cu's and Ag's filled d levels too high, so such a compound's gap is typically 0.6 to 1.1 eV too narrow, and can close."], "caution": "Some of these results are doubtful; see the notes after them.", "values": {"largest_longitudinal_e_C_per_m2": 0.24, "largest_longitudinal_d_pC_per_N": 9.0, "largest_shear_d_pC_per_N": 17.0, "size_of_hydrostatic_d_pC_per_N": 2.8, "largest_longitudinal_g_mV_m_per_N": 74.6, "largest_thickness_coupling_k2_percent": 0.6, "largest_shear_thickness_coupling_k2_percent": 3.5, "largest_clamped_film_e31f_C_per_m2": 0.41, "largest_harvesting_figure_GPa": 1.4, "e_C_per_m2": {"e15": -0.09, "e24": -0.16, "e31": -0.19, "e32": -0.28, "e33": 0.24}, "d_pC_per_N": {"d15": -8.9, "d24": -16.5, "d31": -3.7, "d32": -8.2, "d33": 9.0}, "elastic_constants_GPa": {"C11": 66.6, "C12": 40.4, "C13": 42.7, "C22": 64.1, "C23": 43.3, "C33": 83.0, "C44": 9.9, "C55": 9.7, "C66": 9.7}}, "structure": {"cell": {"a": 12.358, "b": 7.323, "c": 7.091}, "sites": [["Ag", "8b", 0.1831, 0.1474, 0], ["Sn", "4a", 0, 0.3117, 0.4404], ["Te", "4a", 0, 0.3203, 0.8373], ["S", "8b", 0.1658, 0.1672, 0.3528]], "relaxed_in": "r²SCAN+rVV10", "starting_structure": "a calculated one from the Alexandria database"}, "ground_state": {"method": "r²SCAN+rVV10", "program": "dft", "energy_above_hull_meV_per_atom": 79, "magnetic_order": "none"}, "notes_on_the_results": {"notes": ["The longitudinal e is largest in size along c, at +0.24 C/m². Of that, −0.58 comes from the electrons with the atoms held, and +0.82 from the atoms' shifts, to which the vibration at 167 cm⁻¹ (48% Sn and 48% Te, by kinetic energy) gives +0.50.", "A plate's most nearly longitudinal thickness vibration has a coupling k² of up to 0.6%, with the plate's normal along c. Along it, the static permittivity with the cell held is 13.2, and the stiffness against stretching is 83 GPa. A shear thickness vibration's k² is up to 3.5%, with the normal along (x, y, z) = (0.00, 0.52, 0.85). Its motion is along (x, y, z) = (0.00, 0.90, −0.43), with an e of 0.23 C/m² in size and a stiffness at zero field of 13.4 GPa. The static permittivity along that normal is 12.8.", "In a film that its substrate holds in the plane, the transverse coefficient e₃₁,f, which is the charge on its faces for a stretch in the plane, is up to 0.41 C/m² in size, with the film's normal along c. With that normal, e₃₁,f is −0.41 C/m² for a stretch along (x, y, z) = (0.00, 1.00, 0.00), against −0.31 for one across that. Of the −0.41, +0.66 comes from the electrons with the atoms held, and −1.07 from the atoms' shifts, to which the vibration at 167 cm⁻¹ (48% Sn and 48% Te, by kinetic energy) gives −0.83. The harvesting figure e₃₁,f²/ε is up to 1.4 GPa, with the normal along c, where the film's relative permittivity is 13.3.", "In size, the largest longitudinal d is 9.0 pC/N, along c. The largest voltage coefficient g of a plate with electrodes on its faces, which is d over the free crystal's permittivity, both along its normal, is 74.6 mV m/N, along (x, y, z) = (0.00, 0.88, 0.48). The largest shear coefficient of any cut is 17.0 pC/N in size, with the field along (x, y, z) = (0.00, 0.50, 0.87), and the shear in a plane that contains the field. The hydrostatic coefficient, which is the polarisation that an equal pressure on all sides gives, is 2.8 pC/N in size. For a field along the polar axis, in whichever sense gives the larger result, the least of the three principal strain coefficients is −8.2 pC/N.", "The lowest vibration at Γ, at 19 cm⁻¹, is too near zero to tell whether the crystal would distort."]}, "run_times": {"this_property": ["r²SCAN+rVV10 finite-difference Γ-point phonons with their ground state (12 atoms, 120 k-points): 4.5 min on 16 vCPUs (Intel Xeon).", "r²SCAN DFPT permittivity and Born charges with their ground state (12 atoms, 120 k-points, further k-points of its own for the field's response): 92 s on 16 vCPUs (AMD EPYC).", "r²SCAN+rVV10 single point with Berry-phase polarisation, 7 runs (12 atoms, 7×7×7 k-mesh): 20 to 40 s each on 16 vCPUs (Intel Xeon), summing to 3.3 min.", "Together these used 2.5 vCPU-hours."]}}